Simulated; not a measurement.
{"formula": "Cu12Sb4S13", "space_group": "I-43m", "property": "the elastic constants, and the bulk, shear and Young's moduli", "method": {"name": "small strains, starting from the crystal as relaxed in revPBE", "program": "our DFT code", "run_in": "revPBE", "as_run": ["Our DFT code strained the relaxed crystal, in revPBE."], "in_general": "The cell is strained slightly along each independent direction, its atoms are relaxed, and the elastic constants are read from the stresses, in the ground state's own method and magnetic order. The moduli are Hill's means for a dense polycrystal at 0 K. They say how a perfect crystal gives at first, and nothing of when it yields or breaks. Our DFT code, VASP or ABINIT gives the forces and stresses, and our own scripts fit the constants to them. Outside our DFT code they also relax the atoms, and they correct VASP's stress for its cutoff.", "caveats": ["The ground state's runs didn't search the filling of the open d or f shell, so a state of lower energy, perhaps with a gap, may have been missed."]}, "notes": ["Our DFT code strained the relaxed crystal, in revPBE."], "caution": "Some of these results are doubtful; see the notes after them.", "values": {"bulk_modulus_in_GPa": null, "shear_modulus_in_GPa": null, "Young's_modulus_in_GPa": null}, "structure": {"cell": {"a": 10.5}, "sites": [["Cu", "12d", 0.25, 0.5, 0], ["Cu", "12e", 0.2224, 0, 0], ["Sb", "8c", 0.2305, 0.2305, 0.2305], ["S", "2a", 0, 0, 0], ["S", "24g", 0.116, 0.116, 0.635]], "relaxed_in": "revPBE", "starting_structure": "a measured one from the Crystallography Open Database"}, "notes_on_the_results": {"notes": ["Stiffness: a strain of about 2% moves atoms by up to 0.41 Å, too far for the stresses to be taken as linear in it, so there are no reliable elastic constants. The crystal is very soft along that motion, or unstable. Atoms of the site Cu2 move furthest, one of them roughly along [10−1], under the strain ε₃ = −2%, ε₆ = +3%.", "A linear fit to the stresses all the same gives, in GPa, C₁₁ = 62.8, C₁₂ = 39.0, C₄₄ = 7.5 (atoms relaxed under strains of about 2%). Hill's mean of those gives a bulk modulus of 46.9 GPa and a shear modulus of 9.1 GPa. These numbers may be far off, and don't count as results."]}, "run_times": {"this_calculation": ["Our DFT code, revPBE relaxation in a fixed cell for the elastic constants, 4 runs (29 atoms, 8×8×8 k-mesh, spin-polarised): from 3.4 min (4 steps) to 63 min (11 steps) on 16 vCPUs (AMD EPYC), summing to 2.8 h."]}}